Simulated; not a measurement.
{"formula": "RbGaCr2O8", "space_group": "C2/m", "property": "point defect", "of": {"defect": "Rb vacancy"}, "method": {"name": "HSE06 supercell at one k-point, with the atoms held where r²SCAN left them after a search in PBEsol, and corrected for its size", "program": "VASP 6.6.1, with our DFT code for the band gap and the permittivities, and pydefect 0.10.1 for the correction", "known_error": "This sort of defect wasn't checked systematically, but donors' levels deeper than 0.1 eV were 0.3 eV from measured ones on average, and anion vacancies' 0.5 eV; it binds localised holes less deeply than our study in r²SCAN, by up to 2 eV in the widest gaps."}, "notes": ["Charges from +3 to −1 were calculated, in a supercell of 48 atoms whose images lie 9.7 Å apart. There, at one mean-value k-point, away from Γ, VASP relaxed 16 defect structures with PBEsol, and then, with r²SCAN, the best at each charge that the defect held. A relaxation stops, often at its first step in the second functional, once it is predicted to gain under 4 meV more in the first or 8 meV in the second, and that gain is counted. One that runs out of steps may have up to 50 meV left. The size correction (after Kumagai and Oba) uses a static permittivity of 5.4 to 9.1 by axis.", "Only the nearest neighbours are listed, so longer bonds may be left out.", "The remaining notes are on the crystal's structure and ground state.", "In a chromate or an alkali metal's vanadate, the gap in r²SCAN can be too wide, as four were by 15 to 23% in our tests."], "caution": "Some of these results are doubtful; see the notes after them.", "values": {"host_band_gap_eV": 3.76, "stable_charges": [2, 1, -1], "transition_levels": [{"charges": "+2/+1", "above_valence_band_eV": 0.42, "below_conduction_band_eV": 3.35}, {"charges": "+1/-1", "above_valence_band_eV": 1.17, "below_conduction_band_eV": 2.6}]}, "structure": {"cell": {"a": 8.59, "b": 5.442, "c": 8.035, "beta": 95.94}, "sites": [["Rb", "2a", 0, 0, 0], ["Ga", "2c", 0, 0, 0.5], ["Cr", "4i", 0.3771, 0, 0.695], ["O", "4i", 0.2278, 0, 0.5518], ["O", "4i", 0.3231, 0, 0.8794], ["O", "8j", 0.0159, 0.2491, 0.327]], "relaxed_in": "r²SCAN", "starting_structure": "a calculated one from the Materials Cloud three-dimensional crystals database, as copied in the data set Massive Atomic Diversity"}, "ground_state": {"method": "r²SCAN", "program": "our DFT code", "energy_above_hull_meV_per_atom": 0, "magnetic_order": "none"}, "notes_on_the_results": {"notes": ["VASP then ran HSE06 on five of the defect's structures and on the perfect cell, with the atoms held. Those are the states that were stable in r²SCAN or might become so, and the hybrid hasn't tested any other charge. The valence-band top is the perfect cell's highest level, moved by r²SCAN's step from its k-point to the true top, and the gap of 3.8 eV is HSE06's by our DFT code.", "As the Fermi level rises through the gap, the defect's charge goes from +2 to +1, then −1. (+2/+1) lies 0.42 eV above the valence-band top and 3.35 eV below the conduction-band bottom. (+1/−1) lies 1.17 eV above the valence-band top and 2.60 eV below the conduction-band bottom. It takes more than one electron at once (negative U), and there the charge 0 lies 0.38 eV higher.", "Counting from the valence-band top, the study from r²SCAN's energies, in the same gap, has (+2/+1) at 0.27 eV; (+1/0) unsettled at 0.84 eV; (0/−1) at 1.09 eV. That study's energy at a charge of 0 isn't plain r²SCAN's, whose self-interaction tends to spread a carrier. The trapped hole's energy is taken from its orbital, as calculated in the same structure without that carrier.", "At a charge of −1, its 10 nearest O (at first 2.95 to 3.22 Å away) move about 0.05 Å outwards. At a charge of +1, one O atom nearby moves 1.2 Å towards the site, and then has 2 Cr at 1.79 to 1.88 Å and 1 Ga at 2.05 Å, while 3 other O atoms move 0.7 to 1.0 Å, and two O have formed a bond of 1.41 Å. At a charge of +2, with one unpaired electron and 82% of the atoms' spin on two O, one O atom nearby moves 1.3 Å towards the site, and then has 2 Cr at 1.82 Å and 1 Ga at 2.05 Å, while 3 other O atoms move 1.0 to 1.1 Å, and two O have formed a bond of 1.32 Å.", "At a charge of +2, HSE06 leaves a force of 1.2 eV/Å, net of any in the perfect cell, on an atom, so that state might gain up to some tenths of an eV by relaxing. With self-interaction taken out, the study in r²SCAN traps a hole 1.09 eV from the valence-band top, at a charge of 0. Methods can differ by half an eV or more on such a carrier, even on one structure.", "At a charge of 0 and −1 at least one starting structure didn't settle, or rearranged the whole cell, and is left out.", "In the study in r²SCAN, the last hole at a charge of +2 is bound hardly more deeply, if at all, than one that traps itself in the perfect crystal, which gains 0.38 eV with its self-interaction avoided. So it may belong or pass to the host, and that charge may not be stable. In such a compound of Cr, HSE06's gap may be too wide as well as too narrow, and the levels' depths err with it."]}, "run_times": {"this_property": ["Our DFT code, r²SCAN single point (12 atoms, 48 k-points): 9 s on 4 vCPUs (Intel Xeon).", "Our DFT code, HSE06 single point with band energies (12 atoms, 63 k-points, bands at 5 k-points): 86 s on 16 vCPUs (AMD EPYC).", "Our DFT code, r²SCAN single point with band energies (12 atoms, 108 k-points, bands at 4 k-points): 12 s on 4 vCPUs (Intel Xeon).", "Our DFT code, r²SCAN DFPT Γ-point phonons, permittivity and Born charges with their ground state (12 atoms, 96 k-points, further k-points of its own for the field's response): 29 s on 16 vCPUs (AMD EPYC).", "pydefect, finite-size charge corrections, 29 runs: 1 to 3 s each on 4 vCPUs (AMD EPYC), summing to 62 s.", "Its runs, timed or not, include those on the perfect crystal, and the semilocal search for the defect's structures."]}}